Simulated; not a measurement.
{"formula": "ZnSO4", "space_group": "Pnma", "property": "vacancy", "of": {"defect": "Zn vacancy", "charge": 0}, "method": {"name": "r²SCAN supercell, relaxed in a fixed cell", "program": "dft", "known_error": "In 25 pure metals the vacancy's energy was 0.3 eV from the measured one on average and up to 1.1 eV off, and five vacancies other than O's in compounds with a gap were 0.2 to 1.1 eV too low; no alloy or metallic compound was checked, and of magnetic compounds only two oxides, whose O vacancies were 0.3 and 0.9 eV too high."}, "notes": ["It is in a supercell of 96 atoms that repeats every 10.9 Å.", "In the compound the chemical potential of Zn is at most its element's, and wherever it is lower, the vacancy costs less by as much.", "Only the neutral defect was calculated, though in a crystal with a gap a charged one may cost less.", "The remaining notes are on the crystal's structure and ground state.", "The gap in r²SCAN is typically 20 to 30% too narrow, by our tests."], "caution": "Some of these results are doubtful; see the notes after them.", "structure": {"cell": {"a": 8.615, "b": 6.678, "c": 4.763}, "sites": [["Zn", "4a", 0, 0, 0], ["S", "4c", 0.1785, 0.25, 0.4709], ["O", "4c", 0.1261, 0.25, 0.7676], ["O", "4c", 0.353, 0.25, 0.453], ["O", "8d", 0.125, 0.0663, 0.3331]], "relaxed_in": "r²SCAN", "starting_structure": "a measured one from the Crystallography Open Database"}, "values": {"formation_energy_with_its_atom_put_in_its_element_eV": 6.92, "the_same_with_no_atom_moved_eV": 7.65, "element_as": "hcp Zn (space group P6_3/mmc)", "change_of_net_moment_muB": 0.0}, "ground_state": {"method": "r²SCAN", "program": "dft", "energy_above_hull_meV_per_atom": 0, "magnetic_order": "none"}, "notes_on_the_results": {"notes": ["Relaxing moves the nearest atoms: 6 O by 0.02 to 0.20 Å outwards.", "The crystal's gap in r²SCAN is 4.84 eV, and the vacancy leaves 2.0 holes in the valence band or near it. Electrons or holes crowd the band of so small a cell, and an estimate of that, 0.08 eV, has been taken off the energy.", "Many real oxides, nitrides and halides trap a hole on one or two anions beside a cation's vacancy, and a functional without exact exchange tends to spread it. So such a vacancy's empty levels may lie much deeper in the gap, and nothing here shows that it is a shallow acceptor.", "A learned potential (PET-OMat) gave DFT its first guess, and found no other low minimum by pushing the atoms around this vacancy. Four further starting structures for DFT had a new bond between two of the vacancy's anions. Those gave no clearly lower form."]}, "run_times": {"this_property": ["The learned potential PET-OMat, relaxations of a supercell with a vacancy (95 atoms, 1 defect position): 2.0 min on 16 vCPUs (Intel Xeon).", "r²SCAN relaxation in a fixed cell, 10 runs (9 k-points): from 31 s (96 atoms, 5 steps) to 1.8 min (95 atoms, spin-polarised, 6 steps) on 16 vCPUs (AMD EPYC), summing to 12 min.", "r²SCAN single point, 13 runs: from 14 s (95 atoms, 9 k-points) to 53 s (95 atoms, 9 k-points, spin-polarised) on 16 vCPUs (AMD EPYC), summing to 8.3 min.", "r²SCAN single point, 2 runs (24 atoms): 10 s (36 k-points) and 15 s (64 k-points) on 4 vCPUs (AMD EPYC).", "Together these used 5.9 vCPU-hours.", "Its runs, timed or not, include those on the perfect crystal, but not any shared ones behind its element's energy."]}}